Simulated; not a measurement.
{"formula": "GdNiZn", "space_group": "P-62m", "property": "altermagnetism and spin splitting", "method": {"name": "r²SCAN", "program": "dft", "known_error": "Its classing of a given order agreed with a second analysis for all 137 antiferromagnets in our tests, so it is as sure as the calculated order and structure."}, "notes": ["These values belong to the calculated collinear order, which may well not be the real one, and another order would have others.", "The remaining notes are on the crystal's structure and ground state.", "r²SCAN can choose the wrong magnetic order in a metal."], "caution": "The crystal's structure or ground state is in some doubt; see the notes after the results.", "structure": {"cell": {"a": 7.026, "c": 3.762}, "sites": [["Gd", "3f", 0.4125, 0, 0], ["Ni", "1a", 0, 0, 0], ["Ni", "2d", "1/3", "2/3", 0.5], ["Zn", "3g", 0.7632, 0, 0.5]], "relaxed_in": "r²SCAN", "starting_structure": "a calculated one from the Open Quantum Materials Database"}, "values": {"is_altermagnet": false, "largest_spin_moment_within_a_sphere_μB": 7.09}, "ground_state": {"method": "r²SCAN", "program": "dft", "energy_above_hull_meV_per_atom": 6, "magnetic_order": "antiferromagnetic", "kind_of_order_is_decided_in_this_method": false}, "notes_on_the_results": {"notes": ["In the calculated order, spins are opposed in 2/3 of the Gd–Gd pairs at 3.67 Å and in all at 3.76 Å. The real crystal's pattern can be another.", "It isn't an altermagnet, since a translation takes one spin's atoms to the other's, which makes the two spins' bands the same at every k-point. None of the orders that were searched is one.", "The remaining notes are on the crystal's structure and ground state.", "The magnetic order is undecided, since the lowest states are too close to rank with confidence."]}}